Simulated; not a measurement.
{"material": "amorphous SiO₂/largely crystalline HfO₂ with an oxide layer of 75% B and 25% Pm", "family": "dipole layers between amorphous silica and largely crystalline hafnia", "design": {"dopant": "B", "codopant": "Pm", "share": 25}, "added_cations_1e14_per_cm2": {"B": 5.44, "Pm": 1.81}, "method": "Learned potentials made this structure. NEP89 quenched the two films, and PET-MAD relaxed them, and then, with every mass set to 25 u, melted the middle of the stack at 5000 K, held it at 3200 K for 4.5 ps, cooled it to 1400 K in 9 ps and then to 100 K, and relaxed it. r²SCAN in our DFT code at 500 eV (PAW, Γ point, dipole correction) then relaxed it for up to 12 steps, towards 0.12 eV/Å. Atoms tagged 0 stayed where the potentials put them, and those tagged 2 moved as one body. The undoped stacks' and crystalline oxides' values were calculated beforehand in our DFT code, with the same PAW files. A threshold shift is the vacuum step of a blank, which is the same stack with a layer of HfO₂, less this stack's. The learned potential is poor for open 4f shells, so it melted La in place of Pm, and only the DFT relaxation tells the two apart. There Pm is trivalent, with its 4f electrons held in the core, so their levels are left out of the gap.", "check_against_measurements": "This method missed its check: for six elements, differences between mean shifts were 0.32 V off, where 0.25 was allowed and predicting no change gives 0.44. That supports a large change's direction, and not its size. The other quantities are unchecked. No measured shift was compared for B. No measured shift was compared for Pm.", "limits": "There is no silicon channel, gate metal or fixed charge, and the layer was put at the interface by hand. The potentials have no explicit long-range electrostatics. PET-MAD's energies favour large dipoles more than r²SCAN's do, so it probably exaggerates differences between layers. The slab's free faces can set its gap. The melt's height is fixed by an assumed volume for each oxide, which the added thickness mostly repeats.", "note": "This is one small glass. Its step scatters from glass to glass by 0.6 to 1.2 V, depending on the layer, so only the mean of many is a prediction. A state's shares are as our DFT code divides it among the atoms, and another division would give other shares.", "caution": "Some of these results are doubtful; see the notes after them.", "zero_of_the_shifts": "The blank only adds HfO₂ to HfO₂, which should shift nothing, yet its vacuum step lies 0.26 ± 0.05 V from that of the stack with no layer, for an unknown cause. So the zero of these shifts is unsure by about that much, and those from the blank were mostly more negative than the measured ones.", "threshold_shift_of_all_cells_V": {"mean": -0.311, "standard_error": 0.077, "cells": 128, "mean_from_the_stack_with_no_layer": -0.047}, "r2SCAN": {"vacuum_step_hafnia_less_silica_eV": -0.399, "slab_gap_eV": 4.003, "highest_filled_state_shares": {"O": 0.95, "Si": 0.0, "Hf": 0.05, "B": 0.0, "Pm": 0.0}, "lowest_empty_state_shares": {"O": 0.4, "Si": 0.0, "Hf": 0.56, "B": 0.02, "Pm": 0.01}, "threshold_shift_V": -1.226, "largest_force_left_eV_per_angstrom": 1.653, "dopants": {"B": {"effective_coordination_number": 3.05, "oxygen_bond_angstrom": 1.384, "share_of_its_oxygens_on_Si": 0.06, "share_of_its_oxygens_on_Hf": 0.83}, "Pm": {"effective_coordination_number": 5.31, "oxygen_bond_angstrom": 2.41, "share_of_its_oxygens_on_Si": 0.09, "share_of_its_oxygens_on_Hf": 0.73}}, "Si_O_Si_bridges": 46, "oxygens_on_one_Si": 4, "O_O_bonds": 0}, "structure_from_the_learned_potentials": {"cell_angstrom": [10.5, 10.5, 29.0], "elements": "O Si O O O O O O O O O O O Si Si Si O O Si Si O O O O Si Si O Si Si O Si O Si O O O O Si O Si Si O O O Si O O O O O Si O O O O O O O Si O Si O Si O O Si Si Si Si O O O O Hf O O O Hf O O O Hf O O Hf O O Hf Hf O O Hf O O O O Hf O O O O Hf Hf O Hf O Hf Hf O Hf O O O Hf O O Hf O O Hf O O O Hf Hf O Hf O O O O Hf Hf O O Hf O O O O O Hf O O O B B Pm O Pm O O B O B O O B O O O B O O", "tags": "10011000111011110011001000001110011011000111110101101001111000011100110012112122211122112221111112212122222121121222112122112111221221122111222111111111111111111111", "positions_angstrom": [[6.468, 0.393, 12.911], [8.002, 7.991, 6.149], [7.133, 3.147, 7.52], [8.0, 6.461, 9.536], [0.956, 5.335, 10.534], [8.863, 3.274, 5.612], [6.727, 7.056, 5.762], [1.797, 2.548, 8.598], [8.398, 5.705, 14.518], [7.312, 4.927, 19.08], [2.236, 7.415, 10.667], [3.029, 1.208, 6.684], [10.392, 7.088, 12.218], [5.506, 0.884, 11.709], [9.443, 3.323, 11.771], [3.157, 8.163, 11.758], [7.755, 9.486, 5.487], [6.931, 1.698, 5.263], [3.562, 5.495, 12.528], [2.834, 0.218, 13.152], [6.109, 5.636, 7.895], [7.339, 0.576, 7.623], [10.121, 3.281, 10.313], [2.779, 5.827, 8.5], [5.842, 5.8, 6.308], [6.678, 1.872, 8.39], [9.803, 2.257, 8.067], [6.895, 0.259, 6.064], [5.0, 9.248, 9.611], [4.039, 7.088, 12.622], [0.613, 5.65, 12.106], [10.271, 7.116, 8.28], [10.006, 3.238, 6.749], [1.484, 1.005, 12.774], [5.575, 2.516, 11.567], [5.298, 10.439, 6.066], [6.1, 4.927, 10.33], [6.657, 3.481, 10.852], [10.113, 4.796, 7.195], [2.876, 5.554, 6.9], [8.895, 7.682, 8.938], [7.239, 2.372, 9.8], [7.91, 3.81, 11.808], [5.859, 0.013, 10.303], [9.43, 8.346, 11.822], [9.565, 1.826, 12.386], [8.03, 8.326, 7.733], [3.513, 5.146, 10.935], [1.516, 6.285, 6.316], [8.052, 8.084, 12.61], [0.149, 0.706, 11.907], [4.183, 9.732, 8.232], [10.132, 9.733, 12.273], [0.881, 2.665, 6.1], [4.234, 6.1, 6.177], [9.241, 8.583, 10.216], [2.528, 9.102, 12.919], [3.961, 9.114, 10.8], [2.38, 5.909, 10.045], [3.01, 3.944, 6.707], [10.464, 6.344, 6.856], [6.355, 4.455, 5.492], [4.367, 0.51, 7.27], [10.218, 4.43, 12.653], [0.447, 0.893, 10.287], [6.413, 6.22, 9.358], [2.219, 2.569, 7.019], [7.271, 3.165, 5.907], [0.334, 2.219, 9.327], [5.676, 7.724, 9.5], [9.401, 7.14, 5.85], [5.075, 1.674, 8.172], [10.053, 4.503, 18.87], [9.109, 10.14, 23.309], [8.749, 8.122, 15.77], [7.033, 9.939, 19.445], [5.609, 8.677, 21.916], [9.194, 2.698, 19.178], [2.109, 0.9, 21.729], [2.11, 3.425, 21.918], [7.36, 0.934, 23.685], [8.63, 1.974, 15.862], [4.514, 4.607, 13.41], [4.004, 10.456, 19.713], [7.358, 7.558, 22.206], [3.858, 6.185, 23.677], [8.641, 7.401, 18.021], [5.557, 4.42, 15.135], [2.11, 10.142, 23.311], [3.86, 8.993, 23.737], [9.107, 0.894, 21.726], [9.053, 6.063, 19.643], [7.395, 7.34, 20.107], [7.421, 2.192, 20.069], [3.346, 0.315, 14.668], [0.388, 1.987, 20.066], [5.837, 0.955, 19.561], [3.86, 0.934, 23.681], [2.11, 8.675, 21.918], [3.999, 7.523, 20.128], [5.61, 6.151, 21.724], [2.202, 1.251, 19.504], [3.859, 2.31, 22.21], [9.109, 3.42, 21.921], [5.609, 4.894, 23.306], [7.356, 3.744, 23.736], [3.858, 7.561, 22.208], [7.46, 7.498, 14.4], [7.358, 8.992, 23.733], [3.457, 8.872, 18.722], [6.112, 4.801, 17.091], [0.361, 3.741, 23.736], [1.338, 8.631, 16.325], [5.61, 10.143, 23.309], [9.111, 8.672, 21.918], [0.357, 6.182, 23.686], [8.746, 9.004, 19.504], [4.323, 4.728, 19.366], [9.113, 6.144, 21.725], [0.556, 10.48, 16.926], [2.104, 6.149, 21.727], [3.86, 3.744, 23.736], [10.046, 2.057, 17.492], [5.455, 6.332, 19.327], [0.359, 7.555, 22.211], [5.766, 6.482, 14.947], [3.966, 1.271, 16.395], [10.307, 7.582, 20.013], [0.36, 8.991, 23.737], [7.359, 6.185, 23.677], [7.407, 3.549, 14.807], [2.109, 4.893, 23.309], [7.358, 2.307, 22.211], [10.446, 6.679, 16.691], [2.382, 3.434, 18.716], [0.36, 2.306, 22.21], [5.609, 3.427, 21.915], [2.145, 1.366, 17.248], [4.0, 9.738, 16.986], [3.941, 2.434, 20.048], [5.612, 0.901, 21.729], [9.109, 4.892, 23.31], [0.357, 0.932, 23.681], [1.672, 9.906, 18.829], [4.755, 7.388, 17.788], [7.049, 4.249, 17.874], [8.526, 4.426, 14.841], [4.062, 8.058, 15.443], [2.218, 6.389, 16.257], [1.068, 4.196, 16.916], [5.373, 1.52, 17.746], [3.968, 0.736, 12.153], [9.258, 7.436, 16.797], [4.15, 3.16, 15.731], [1.196, 7.268, 16.387], [7.812, 3.139, 17.556], [6.184, 9.172, 14.548], [3.563, 3.638, 19.364], [10.037, 0.667, 15.39], [7.135, 0.784, 15.173], [9.565, 10.036, 18.111], [6.602, 10.463, 14.227], [9.635, 3.769, 15.364], [1.983, 5.586, 13.006]]}, "structure_after_r2SCAN": {"cell_angstrom": [10.5, 10.5, 29.0], "elements": "O Si O O O O O O O O O O O Si Si Si O O Si Si O O O O Si Si O Si Si O Si O Si O O O O Si O Si Si O O O Si O O O O O Si O O O O O O O Si O Si O Si O O Si Si Si Si O O O O Hf O O O Hf O O O Hf O O Hf O O Hf Hf O O Hf O O O O Hf O O O O Hf Hf O Hf O Hf Hf O Hf O O O Hf O O Hf O O Hf O O O Hf Hf O Hf O O O O Hf Hf O O Hf O O O O O Hf O O O B B Pm O Pm O O B O B O O B O O O B O O", "tags": "10011000111011110011001000001110011011000111110101101001111000011100110012112122211122112221111112212122222121121222112122112111221221122111222111111111111111111111", "positions_angstrom": [[6.106, 0.446, 12.772], [8.002, 7.991, 6.149], [7.133, 3.147, 7.52], [8.023, 6.445, 9.528], [0.877, 5.557, 10.507], [8.863, 3.274, 5.612], [6.727, 7.056, 5.762], [1.797, 2.548, 8.598], [8.067, 5.776, 14.396], [7.0, 4.998, 19.11], [2.272, 7.631, 10.558], [3.029, 1.208, 6.684], [10.325, 7.182, 12.274], [5.314, 1.001, 11.493], [9.366, 3.388, 11.693], [3.16, 8.277, 11.751], [7.755, 9.486, 5.487], [6.931, 1.698, 5.263], [3.412, 5.551, 12.555], [2.761, 0.483, 12.893], [6.109, 5.636, 7.895], [7.339, 0.576, 7.623], [10.18, 3.348, 10.297], [2.779, 5.827, 8.5], [5.842, 5.8, 6.308], [6.678, 1.872, 8.39], [9.803, 2.257, 8.067], [6.895, 0.259, 6.064], [5.072, 9.268, 9.575], [3.779, 7.159, 12.763], [0.5, 5.726, 12.094], [10.271, 7.116, 8.28], [10.006, 3.238, 6.749], [1.318, 1.152, 12.693], [5.452, 2.63, 11.445], [5.298, 10.439, 6.066], [6.027, 5.021, 10.314], [6.586, 3.567, 10.799], [10.113, 4.796, 7.195], [2.876, 5.554, 6.9], [8.895, 7.682, 8.938], [7.216, 2.438, 9.789], [7.846, 3.911, 11.731], [5.845, 0.139, 10.143], [9.324, 8.397, 11.812], [9.383, 1.874, 12.26], [8.03, 8.326, 7.733], [3.422, 5.307, 10.951], [1.516, 6.285, 6.316], [7.877, 8.109, 12.448], [-0.011, 0.757, 11.857], [4.183, 9.732, 8.232], [9.986, 9.798, 12.287], [0.881, 2.665, 6.1], [4.234, 6.1, 6.177], [9.243, 8.601, 10.194], [2.53, 9.335, 12.808], [4.336, 8.981, 10.974], [2.327, 6.067, 10.017], [3.01, 3.944, 6.707], [10.464, 6.344, 6.856], [6.355, 4.455, 5.492], [4.367, 0.51, 7.27], [10.117, 4.488, 12.598], [0.347, 0.891, 10.247], [6.43, 6.261, 9.328], [2.219, 2.569, 7.019], [7.271, 3.165, 5.907], [0.329, 2.235, 9.319], [5.774, 7.788, 9.358], [9.401, 7.14, 5.85], [5.075, 1.674, 8.172], [9.653, 4.662, 18.48], [8.624, 10.401, 22.997], [8.37, 8.258, 15.485], [6.742, 10.272, 18.965], [5.124, 8.938, 21.604], [8.634, 2.892, 19.009], [1.624, 1.16, 21.417], [1.625, 3.686, 21.606], [6.875, 1.194, 23.373], [8.16, 2.033, 15.78], [4.399, 4.654, 13.366], [3.529, 10.708, 19.406], [6.873, 7.819, 21.894], [3.373, 6.445, 23.365], [8.13, 7.326, 17.712], [5.213, 4.631, 15.192], [1.625, 10.403, 22.998], [3.376, 9.253, 23.425], [8.622, 1.155, 21.414], [8.709, 6.188, 19.334], [6.934, 7.605, 19.774], [6.861, 2.412, 19.811], [3.424, 0.818, 14.308], [-0.065, 2.315, 19.78], [5.379, 1.136, 19.242], [3.375, 1.195, 23.369], [1.625, 8.936, 21.606], [3.537, 7.793, 19.821], [5.125, 6.412, 21.412], [1.689, 1.57, 19.203], [3.374, 2.57, 21.898], [8.624, 3.681, 21.609], [5.124, 5.154, 22.994], [6.871, 4.005, 23.424], [3.373, 7.821, 21.895], [7.133, 7.555, 14.21], [6.873, 9.253, 23.42], [2.922, 9.149, 18.447], [5.687, 5.155, 17.206], [-0.124, 4.002, 23.424], [1.162, 8.917, 15.872], [5.125, 10.404, 22.997], [8.626, 8.932, 21.606], [-0.128, 6.443, 23.374], [8.268, 9.058, 19.072], [3.816, 5.027, 19.157], [8.628, 6.404, 21.413], [0.128, 10.606, 16.622], [1.619, 6.409, 21.415], [3.375, 4.004, 23.423], [9.06, 1.512, 17.606], [4.982, 6.592, 19.043], [-0.126, 7.816, 21.899], [5.426, 6.6, 14.932], [3.474, 1.59, 16.176], [9.881, 7.779, 19.726], [-0.125, 9.252, 23.425], [6.874, 6.446, 23.365], [7.01, 3.683, 14.827], [1.624, 5.153, 22.997], [6.873, 2.568, 21.899], [10.2, 7.106, 16.569], [1.911, 3.757, 18.414], [-0.125, 2.567, 21.898], [5.124, 3.687, 21.603], [1.601, 1.663, 16.982], [3.486, 10.064, 16.735], [3.45, 2.701, 19.727], [5.127, 1.161, 21.416], [8.624, 5.152, 22.997], [-0.128, 1.192, 23.369], [1.131, 10.217, 18.562], [4.242, 7.677, 17.502], [6.664, 4.492, 17.858], [8.169, 4.526, 14.842], [3.794, 8.245, 15.333], [1.876, 6.624, 15.93], [0.732, 4.706, 16.66], [4.956, 1.793, 17.448], [3.703, 0.886, 11.652], [8.968, 7.852, 16.661], [3.618, 3.578, 15.755], [0.908, 7.583, 16.072], [7.39, 3.43, 17.379], [5.799, 9.213, 14.366], [3.08, 3.925, 19.087], [9.709, 1.004, 15.142], [6.762, 0.818, 15.02], [9.293, 9.288, 17.356], [6.216, 10.508, 14.077], [9.273, 3.883, 15.399], [1.84, 5.558, 13.012]]}, "notes_on_the_results": {"known_limit": "Where our DFT code holds a lanthanide's 4f shell in the core, it uses pslibrary's PAW files with an added f projector. That projector was set by agreement with VASP, so a repeat in VASP isn't wholly independent. "}, "run_times": ["melt and quench of 2 cells with the learned potential PET-MAD, 64 runs (164 atoms): 3,337 to 7,454 s each on 4 vCPUs (AMD EPYC).", "r²SCAN relaxation in our DFT code, 128 runs (164 atoms): 127 to 736 s each on 16 vCPUs (AMD EPYC, Intel Xeon).", "HSE06 single point in our DFT code, 4 runs (164 atoms): 388 to 731 s each on 16 vCPUs (AMD EPYC, Intel Xeon)."]}